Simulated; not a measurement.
{"defect": "interstitial O", "place": "7.5 Å from the electrode's outer plane at interface 1, in the amorphous HfO₂", "stack": "amorphous HfO₂ between Ru(0001) electrodes", "series": ["Interstitial O, in a stack of amorphous HfO₂ between Ru(0001) electrodes, by its depth", "Interstitials in the middle of the oxide, in a stack of amorphous HfO₂ between Ru(0001) electrodes, by the element", "Interstitial O in the middle of the oxide, for amorphous HfO₂ between electrodes, by the electrode"], "model": "The clean cell has 204 atoms and an area of 95 Å², with sides of 9.8 and 9.8 Å. It repeats the electrode and the oxide with no vacuum, so it's a shorted capacitor with two interfaces, whose outer planes of metal are 19.0 Å apart. The electrode is 5 atomic planes of hcp Ru(0001). It has r²SCAN's lattice. The oxide has its exact formula, with no further oxygen for the electrode. So thin a glass lies partly in layers along the electrodes. The learned potential PET-MAD melted the oxide and cooled it over 19 ps to its bulk's density, with springs that kept the electrode whole and the layers from mixing. r²SCAN took the lowest of 2 such stacks, tried 14 local disturbances on it (none of the last round lowered it by over 0.06 eV), and relaxed its atoms and period. It is one model, and a real interface has many structures. A barrier comes from a straight line through the oxide's inner potentials, extended towards the metal, though in a glass they can bend. ", "method": "Plane-wave PAW DFT, with waves that fade out about a cutoff of 510 eV and end at 561, a shifted 2×2×1 k-mesh and 0.2 eV of Gaussian smearing, extrapolated to none. The meta-GGA r²SCAN and the screened hybrid HSE06 each relaxed all the atoms, and the meta-GGA LAK is a single point on r²SCAN's structures. Each functional's last run had a search for lower electronic states, and a free spin unless a note says otherwise. A hybrid gives the oxide the widest gap of these, and is the least suited to the metal. The learned potential PET-MAD relaxed 42 starts at this site. r²SCAN relaxed 3 of the resulting forms, and then the lowest with its ions moved as for a higher and a lower charge. HSE06 began from r²SCAN's lowest, from any near rival of another charge, and with those moves if a level lay near the Fermi level. Before r²SCAN's lowest form was chosen, another learned potential relaxed 64 distortions of the best so far, which gave no new form to try. The lattice is the clean stack's. Every formation energy includes r²SCAN's step to a 4×4×1 mesh, which is +0.12 eV. The oxide's band edges are its bulk's in the same functional, lined up by the potential at its inner atoms. A glass's lie in the tails of its bands. The cell is neutral, so any charge on the defect comes from the electrodes, whose Fermi level sets it. Every value is for this cell's 10.5 × 10¹³ defects per cm², with no correction to a lone defect. Inside the oxide that density favours smaller charges, lowers a positive defect's levels and raises a negative one's. No value has vibrations or temperature.", "known_errors": "Against 10 measured barriers for electrons, in stacks with stoichiometric interfaces, HSE06 was 1.34 eV off on average (42% of their size), mostly too low. That failed our check, as it did no better between like cases than predicting no change. Against 8 measured barriers for electrons, in stacks with oxidised interfaces, HSE06 was 0.80 eV off on average (25% of their size), mostly too low. That failed our check, as it did no better between like cases than predicting no change. A defect's shift of the barrier had the measured sign in 9 of 9 cases in HSE06, as a median over sites, though 7 of those medians were under 0.1 eV. No formation energy or size of a shift was checked. Where this model's barriers differ from a real gate's, a defect inside the oxide can take another charge there, and its energy differs by about its charge times that. In r²SCAN, doubling the cell's area (at one k-point) lowered the formation energies of charged defects inside the oxide by 0.07 to 0.21 eV in HfO₂ (four cases, averaging 3.5% of their mean size) and by 0.4 to 0.5 eV in SiO₂ (three, 23%). It moved two in amorphous Al₂O₃ by −0.1 and +0.7 eV, the second of which had rebuilt the small cell's glass, and two at an interface by up to 0.06 eV. A harder search, from other random starts, agreed within 0.02 eV in 22 of 23 sampled cases, and lowered one O vacancy in a glass by 1.4 eV (23%). Both used only PET-MAD. Further starts from another learned potential lowered 5 of 50 cases by over 0.1 eV, by a median of 0.4 eV (19%) and up to 4.8, and the method says whether this case had those. No search annealed, so a lower form can still be missed, above all in a glass.", "notes": ["In r²SCAN O143 and O141 have moved in a chain, so in effect one O has left its site, 4.7 Å from the electrode's outer plane at interface 1, in the amorphous HfO₂, for a place 4.9 Å away and 2.1 Å from the electrode's outer plane at interface 1. O113 also moved by over 1.7 Å. So the values are of the defect together with that rearrangement.", "In HSE06 and r²SCAN the bonding also changed over 5 Å from the defect (13 bonds), which is particular to this model, and the bands' shifts include that dipole. Atoms there moved by up to 2.3 Å, so in another cell the energy could differ by half an eV or more.", "By a continuum model that is good to about a factor of two, with a charge of −2 its periodic copies raise the formation energy by roughly 0.2 eV, against a lone defect's between the same electrodes.", "With a free spin HSE06 makes a false magnet of this electrode (0.26 μB on its average atom), so its values here have no spin.", "In LAK the spins of far atoms differ from the clean stack's, which adds noise to that energy.", "Only places within 3 to 4 Å of one void were tried, and in a glass a search from 1 Å away has ended half an eV apart."], "conventions": "A formation energy exchanges atoms with O₂ molecules. Edges and peaks count from the Fermi level, and the near atoms' places from the defect, with z rising through the oxide from interface 1 to 2. The barrier runs from the Fermi level to the oxide's conduction edge, and HSE06's is for its own relaxed stack. The bands' shift fades towards a far electrode because the two are shorted. A peak is one in the density of Kohn–Sham states on the oxide's atoms near the defect, between −5 and +2.8 eV, and isn't a charge transition level. An orbital of both spins that lay wholly on those atoms would count as two states. The defect's charge state counts from the clean site, and is inferred from the count of electrons, the spin and the electrode's gain of Bader electrons, where those agree. Other charge states are given if they were found within 0.7 eV in r²SCAN, or 0.35 in HSE06. The electrode's gain is a tenth to four fifths of the charge, since the oxide's polarisation offsets part of it, and its outer layer can take part.", "formation_energy_eV": {"HSE06": -3.39, "LAK": -3.48, "r²SCAN": -3.65}, "inferred_charge_state": {"HSE06": "−2", "LAK": "−2", "r²SCAN": "−2"}, "electron_barrier_of_the_clean_interface_eV": {"HSE06": 2.27, "LAK": 1.93, "r²SCAN": 1.87}, "agreement_of_the_functionals": {"formation_energy": "the same sign in all, with a spread of 0.26 eV, or 7% of its mean size"}, "relaxed_structure": {"HSE06": {"bonds_angstrom": {"O205": {"Hf94": 2.02, "Hf138": 2.08, "Hf160": 2.17}}, "new_bonds_between_host_atoms_angstrom": {"Ru62–O141": 2.08, "Ru64–O114": 2.17, "Ru68–O183": 2.08, "Hf77–O168": 2.09, "Hf103–O141": 2.11, "O113–Hf186": 2.14, "O143–Hf157": 2.0, "Hf157–O196": 2.18}, "broken_bonds_angstrom": {"Ru68–O114": 2.9, "Ru71–O183": 3.2, "Ru74–O200": 2.9, "Hf80–O117": 2.85, "Hf94–O143": 3.84, "Hf98–O141": 4.39, "Hf108–O168": 2.99, "O111–Hf182": 3.06, "O141–Hf146": 4.11, "O141–Hf157": 3.29, "O143–Hf182": 3.93, "O143–Hf186": 4.4, "Hf157–O200": 3.2, "Hf169–O176": 2.95}, "largest_move_of_a_host_atom_angstrom": {"within 5 Å": 2.11, "beyond": 2.32}, "near_atoms_angstrom": {"O205": [0.0, 0.0, 0.0], "Hf94": [0.44, -0.41, -1.93], "Hf138": [0.68, 1.81, 0.77], "Hf160": [0.94, -1.63, 1.08], "O145": [0.97, 0.24, 2.24], "O116": [1.95, -1.39, -0.71], "O113": [0.99, 1.81, -1.63], "O171": [-1.06, -1.6, 1.91], "O89": [-1.38, 1.01, -2.21], "O199": [-1.62, 1.38, 1.9], "O204": [-0.57, -2.12, -2.08], "O170": [2.76, 1.42, 0.11], "O133": [-2.83, -1.04, -0.74], "Hf83": [-0.94, 0.04, 3.19], "O76": [-0.53, 3.34, 0.0], "O184": [0.44, -3.59, 0.27], "Hf87": [-2.9, -2.01, 1.07]}}, "r²SCAN": {"bonds_angstrom": {"O205": {"Hf94": 2.01, "Hf138": 2.09, "Hf160": 2.18}}, "new_bonds_between_host_atoms_angstrom": {"Ru62–O141": 2.09, "Ru64–O114": 2.21, "Ru68–O183": 2.11, "Hf77–O168": 2.09, "Hf103–O141": 2.12, "O113–Hf186": 2.14, "O143–Hf157": 2.01, "Hf157–O196": 2.2}, "broken_bonds_angstrom": {"Ru68–O114": 2.89, "Ru71–O183": 3.18, "Ru74–O200": 2.9, "Hf94–O143": 3.85, "Hf98–O141": 4.39, "Hf108–O168": 3.0, "O111–Hf182": 3.1, "O141–Hf146": 4.08, "O141–Hf157": 3.25, "O143–Hf186": 4.42, "Hf157–O200": 3.21}, "largest_move_of_a_host_atom_angstrom": {"within 5 Å": 2.17, "beyond": 2.31}}}, "other_minima_without_the_electronic_search": {"r²SCAN": [{"eV_higher": 4.42, "bonded_to": "two Hf and one O"}]}, "electrons": {"HSE06": {"oxide_edges_nearest_the_defect_in_the_clean_stack_eV": {"valence": -3.15, "conduction": 2.4}, "those_edges_as_the_layer_of_defects_shifts_them_eV": {"valence": -2.95, "conduction": 2.6}, "peaks_that_it_adds_in_that_gap": "none found", "bader_electrons_gained_by_the_electrode": -0.84, "bader_charges": {"O205": -1.35, "Hf94": 2.74, "Hf138": 2.78, "Hf160": 2.77}, "their_changes_from_the_clean_stack": {"Hf94": 0.0, "Hf138": 0.02, "Hf160": 0.04}, "shift_of_the_oxide's_bands_eV_by_distance_from_that_interface": {"4 Å": 0.09, "7 Å": 0.18, "10 Å": 0.22, "13 Å": 0.18, "15 Å": 0.06}}, "LAK": {"oxide_edges_nearest_the_defect_in_the_clean_stack_eV": {"valence": -2.54, "conduction": 2.04}, "those_edges_as_the_layer_of_defects_shifts_them_eV": {"valence": -2.36, "conduction": 2.22}, "peaks_that_it_adds_in_that_gap": "none found", "bader_electrons_gained_by_the_electrode": -0.86, "bader_charges": {"O205": -1.35, "Hf94": 2.75, "Hf138": 2.78, "Hf160": 2.77}, "their_changes_from_the_clean_stack": {"Hf94": 0.0, "Hf138": 0.02, "Hf160": 0.04}, "spin_on_the_near_atoms_muB": 0.0, "shift_of_the_oxide's_bands_eV_by_distance_from_that_interface": {"4 Å": 0.07, "7 Å": 0.15, "10 Å": 0.18, "13 Å": 0.16, "15 Å": 0.06}}, "r²SCAN": {"oxide_edges_nearest_the_defect_in_the_clean_stack_eV": {"valence": -2.47, "conduction": 1.98}, "those_edges_as_the_layer_of_defects_shifts_them_eV": {"valence": -2.29, "conduction": 2.15}, "peaks_that_it_adds_in_that_gap": "none found", "bader_electrons_gained_by_the_electrode": -0.81, "bader_charges": {"O205": -1.32, "Hf94": 2.69, "Hf138": 2.73, "Hf160": 2.72}, "their_changes_from_the_clean_stack": {"Hf94": 0.0, "Hf138": 0.02, "Hf160": 0.04}, "spin_on_the_near_atoms_muB": 0.0, "shift_of_the_oxide's_bands_eV_by_distance_from_that_interface": {"4 Å": 0.07, "7 Å": 0.15, "10 Å": 0.18, "13 Å": 0.16, "15 Å": 0.07}}}, "run_times": ["search of the defect's forms with the learned potential PET-MAD (205 atoms): 787 s on 16 vCPUs (AMD EPYC).", "relaxation with r²SCAN, 7 runs (204 to 205 atoms): 102 to 1,633 s each on 16 vCPUs (AMD EPYC, Intel Xeon).", "single point with r²SCAN, 4 runs (204 to 205 atoms): 434 to 1,226 s each on 16 vCPUs (AMD EPYC, Intel Xeon).", "relaxations with a learned potential, and not DFT (205 atoms): 16 s on one shared H100.", "single point with HSE06, 4 runs (204 to 205 atoms): 61 to 1,235 s each on one H200.", "relaxation with HSE06 (204 atoms): 37 s on one H100.", "relaxation with HSE06, 2 runs (204 to 205 atoms): 30 to 55 s each on one H200.", "single point with LAK (204 atoms): 6,884 s on 16 vCPUs (AMD EPYC).", "single point with LAK (205 atoms): 198 s on one H100."]}